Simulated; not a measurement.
{"formula": "Y2NiPt3Ge4", "space_group": "P-4m2", "property": "optical response and colour of a metal", "method": {"name": "r²SCAN", "program": "dft", "known_error": "In our tests on 21 metals, its reflectance near 633 nm missed the measured one by 4 percentage points in the median, but by 19 to 28 in copper, TiN and AuAl₂, and in an earlier test by 38 in VN."}, "notes": ["The spectrum is that of independent particles, without local fields or spin–orbit coupling. The free electrons' damping isn't calculated, but taken as 0.1 eV. The transitions between bands are smeared by 0.1 eV, and their lifetimes, which would smooth peaks and dips, are left out.", "A reflectance is a flat surface's at normal incidence, and the colour is that of its mirror reflection in daylight. They and ε are means over polarisations. The film is free-standing and has that mean ε, and the sunlight is AM1.5G. The sphere is far smaller than the wavelength, and a value for a range is a mean over photon energy.", "The lowest plasmon is taken as the first energy at which ε₁ rises through zero with an ε₂ under 2, or under 5 if that zero is sharp. The strongest peak of energy loss can lie far higher. Over 8 eV ε₁ often grazes zero, so the plasmon can be many eV wide, and another zero could have counted. Its energy hasn't been tested against measurement."], "values": {"unscreened_plasma_energy_of_free_electrons_eV": 4.77, "least_unscreened_plasma_energy_over_polarisations_eV": 4.19, "polarisation_of_plasmon_and_onset": "across c", "lowest_plasmon_eV": 16.69, "interband_onset_eV": null, "reflectance_percent": {"450 nm": 43, "550 nm": 45, "633 nm": 58, "650 nm": 58}, "permittivity_at_633_nm": {"ε1": -5.4, "ε2": 15}, "interband_ε2": {"0.5 eV": 52, "0.75 eV": 31, "1 eV": 26, "1.25 eV": 20, "1.5 eV": 17, "2 eV": 13, "3 eV": 9.8, "5 eV": 7.7}, "plasmonic_quality_−ε1/ε2_at_633_nm": 0.37, "colour_CIELAB": {"L*": 75, "a*": 8, "b*": 5, "C*": 10}, "sunlight_absorbed_by_an_opaque_piece_percent": 42, "daylight_through_a_10_nm_film_percent": 37, "width_of_hyperbolic_range_eV": 0.0, "absorption_of_a_small_sphere_in_water_um2_per_um3": {"400 to 700 nm": 21, "700 to 1350 nm": 6.5}, "mean_interband_ε2_from_800_to_2500_nm": 27}, "structure": {"cell": {"a": 4.159, "c": 10.34}, "sites": [["Y", "2g", 0, 0.5, 0.2397], ["Ni", "1a", 0, 0, 0], ["Pt", "1b", 0.5, 0.5, 0], ["Pt", "2g", 0, 0.5, 0.6361], ["Ge", "1c", 0.5, 0.5, 0.5], ["Ge", "1d", 0, 0, 0.5], ["Ge", "2g", 0, 0.5, 0.8721]], "relaxed_in": "r²SCAN", "starting_structure": "a calculated one from the Alexandria database"}, "ground_state": {"method": "r²SCAN", "program": "dft", "energy_above_hull_meV_per_atom": 24, "magnetic_order": "none"}, "notes_on_the_results": {"notes": ["The free electrons' plasma energy is 4.77 eV (5.0 across c and 4.2 along c). The plasmon is given for light polarised across c, where the crystal conducts best. That polarisation's ε₁ first rises through zero at 1.55 eV, but with an ε₂ of 18 that is too damped to count as a plasmon. The lowest zero that is sharp, or has little loss, is the plasmon at 16.69 eV.", "For light polarised across c, the ε₂ of the transitions between bands is already over 1 at 0.3 eV, the lowest energy that is looked at, so no onset is given. A clear window, in which it stays under 1 just above the plasmon, is looked for only where the plasmon lies under 5 eV.", "At 633 nm, depending on the polarisation, it reflects 57% across c and 60% along c, a contrast of 2 points by the unrounded values.", "The absorption of a small sphere of it in water has no strong, clear peak between 0.5 and 5 eV, but rises to 50 μm² per μm³ by 5 eV. The sphere's plasmon needs ε₁ near −3.5 and a small ε₂.", "From 4.97 eV to 6.26 eV, ε₁ is negative for one polarisation and positive for another, and that is the widest of several such stretches. But to count as hyperbolic it has to be larger in size than ε₂ in both, and no such range is 0.05 eV wide. Within that stretch it comes nearest at 5.56 eV, where ε is 2.3 + 7.4i across c and −1.6 + 7.1i along c."]}, "run_times": {"this_property": ["r²SCAN single point with independent-particle optics (10 atoms, 384 k-points, 192-point k-mesh for the optics, 161 bands, k·p interpolation between the k-points): 1.9 min on 4 vCPUs (AMD EPYC)."]}}